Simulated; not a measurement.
{"formula": "KMnInF6", "space_group": "P-31c", "property": "refractive index and optical absorption", "method": {"name": "r²SCAN+U by independent particles, moved to HSE06's gap, without excitons, local fields, phonons or spin–orbit coupling", "program": "dft", "known_error": "We have no test on magnets, and in our tests on 54 other crystals with direct gaps over 1.2 eV, it missed the refractive index measured below the gap by 3% on average."}, "notes": ["In a magnet one shift for all transitions is crude, and those within an ion's own shell, which colour many such crystals, are missing.", "Spin–orbit coupling, which is left out, may change the gap and this spectrum.", "The onsets share the error of HSE06's gap. We have no test on such salts of divalent manganese, and in our tests on ten ionic halides without moments, to which it gave 4 to 6 eV, HSE06 was 1.1 to 2.6 eV narrower than the measured band gap.", "The remaining notes are on the crystal's structure and ground state.", "In our tests on five chlorides and bromides, the gap in r²SCAN with a U was up to 1.5 eV too narrow. We have tested no fluoride, whose gap may be several eV too narrow.", "r²SCAN+U can choose the wrong magnetic order, or give one to a crystal that really has none."], "caution": "Some of these results are doubtful; see the notes after them.", "values": {"refractive_index_at_long_wavelengths": 1.41, "electronic_permittivity": 1.99, "refractive_index_at_589_nm": 1.42, "refractive_index_at_589_nm_by_polarisation": {"across c": 1.43, "along c": 1.4}, "birefringence_at_long_wavelengths": 0.021, "birefringence_at_589_nm": 0.023, "abbe_number": 75, "onset_of_direct_absorption_at_1_per_μm_eV": 5.83, "onset_above_band_gap_eV": 1.5, "onset_of_direct_absorption_at_10_per_μm_eV": 7.97, "direct_absorption_at_589_nm_per_μm": 0, "efficiency_of_an_ideal_solar_cell_0.5_μm_thick_by_direct_absorption_percent": 0.0}, "structure": {"cell": {"a": 5.667, "c": 11.02}, "sites": [["K", "2b", 0, 0, 0], ["Mn", "2c", "1/3", "2/3", 0.25], ["In", "2d", "2/3", "1/3", 0.25], ["F", "12i", 0.0057, 0.3766, 0.6483]], "relaxed_in": "r²SCAN+U (U = 1.7 eV on Mn)", "starting_structure": "a calculated one from the Alexandria database"}, "ground_state": {"method": "r²SCAN+U", "program": "dft", "energy_above_hull_meV_per_atom": 25, "magnetic_order": "ferromagnetic", "kind_of_order_is_decided_in_this_method": false}, "notes_on_the_results": {"notes": ["Every transition is moved up by 1.15 eV, which makes the least direct gap 4.33 eV, as in HSE06. That is also its band gap.", "The transition across r²SCAN+U's least direct gap, at Γ, is weak: its Kane energy 2|p|²/m is 0.02 eV, as a mean over polarisations (0.04 across c and 0.00 along c). That is summed over the 4 transitions within about 0.03 eV of the lowest. No transition at that point up to 3.0 eV higher has a mean Kane energy of 1 eV.", "Direct absorption that is under 1 per μm, but can still matter in a thick piece, begins at the least direct gap of 4.33 eV.", "Some polarisation reaches 1 per μm at 5.63 eV, but from 6.25 to 7.27 eV none does, and only at 7.59 eV do they all. By axis, it is first reached at 5.63 eV across c and 7.59 eV along c. In between, the strongest absorption falls back to 0.28 per μm, at 6.38 eV.", "Up to 11 eV, the mean ε₂, smoothed by 0.1 eV, has a peak of 1.2 at 9.2 eV.", "A weaker band lies below the main absorption, and the onset at 1 per μm may be either's.", "The remaining notes are on the crystal's structure and ground state.", "The magnetic order is undecided, since the lowest states are too close to rank with confidence.", "The gap depends on the order: in r²SCAN+U and on the same k-points, another state, with opposed spins and no net moment, has a gap that is 0.11 eV wider."]}, "run_times": {"this_property": ["HSE06 single point with band energies (18 atoms, 32 k-points, bands at 1 k-point, spin-polarised): 53 s on 16 vCPUs (Intel Xeon).", "r²SCAN+U single point with independent-particle optics (18 atoms, 196 k-points, 156 bands, k·p interpolation between the k-points, spin-polarised): 64 s on 16 vCPUs (Intel Xeon).", "r²SCAN+U single point with independent-particle optics (18 atoms, 196 k-points, 1 k-point for the optics, 41 empty bands, spin-polarised): 45 s on 16 vCPUs (Intel Xeon).", "Together these used 43 vCPU-minutes."]}}